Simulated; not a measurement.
{"formula": "Sr2MgIn4Ga3", "space_group": "P-4m2", "property": "electric field gradients and quadrupole couplings", "method": {"name": "r²SCAN", "program": "dft", "known_error": "In our tests on 74 crystals, 83 quadrupole couplings of various elements lay typically 10% from the measured ones, and within 25% four times in five, though small ones can be far off."}, "notes": ["The gradients are for atoms at rest. Vzz is the tensor's principal value of largest size. A coupling is the size of eQVzz/h, for the isotope's tabulated quadrupole moment Q (Stone, IAEA, INDC(NDS)-0833, 2021). A site's number counts its element's sites in the structure's order.", "Spin–orbit coupling is left out, which can move the gradients at and beside In. In our tests it moved some heavy elements' by next to nothing, and Bi's in Bi₂Se₃ by over half."], "caution": "Some of these results are doubtful; see the notes after them.", "values": {"sites": {"Sr": {"Vzz_1e21_V_per_m2": 2.06, "asymmetry": 0.96, "isotope": "87Sr", "quadrupole_coupling_size_MHz": 15.2, "highest_NQR_line_MHz": 2.33}, "Mg": {"Vzz_1e21_V_per_m2": -1.44, "asymmetry": 0.0, "isotope": "25Mg", "quadrupole_coupling_size_MHz": 6.93, "highest_NQR_line_MHz": 2.08}, "In1": {"Vzz_1e21_V_per_m2": -8.56, "asymmetry": 0.0, "isotope": "115In", "quadrupole_coupling_size_MHz": 160, "highest_NQR_line_MHz": 26.6}, "In2": {"Vzz_1e21_V_per_m2": -9.74, "asymmetry": 0.0, "isotope": "115In", "quadrupole_coupling_size_MHz": 182, "highest_NQR_line_MHz": 30.3}, "In3": {"Vzz_1e21_V_per_m2": 5.72, "asymmetry": 0.75, "isotope": "115In", "quadrupole_coupling_size_MHz": 107, "highest_NQR_line_MHz": 17.0}, "Ga1": {"Vzz_1e21_V_per_m2": -1.92, "asymmetry": 0.0, "Vzz_axis": "along c", "isotope": "69Ga", "quadrupole_coupling_size_MHz": 7.94, "highest_NQR_line_MHz": 3.97}, "Ga2": {"Vzz_1e21_V_per_m2": -1.44, "asymmetry": 0.02, "Vzz_axis": "along c (towards a neighbouring In)", "isotope": "69Ga", "quadrupole_coupling_size_MHz": 5.94, "highest_NQR_line_MHz": 2.97}}}, "structure": {"cell": {"a": 4.639, "c": 11.812}, "sites": [["Sr", "2g", 0, 0.5, 0.2566], ["Mg", "1a", 0, 0, 0], ["In", "1c", 0.5, 0.5, 0.5], ["In", "1d", 0, 0, 0.5], ["In", "2g", 0, 0.5, 0.8607], ["Ga", "1b", 0.5, 0.5, 0], ["Ga", "2g", 0, 0.5, 0.6358]], "relaxed_in": "r²SCAN", "starting_structure": "a calculated one from the Alexandria database"}, "ground_state": {"method": "r²SCAN", "program": "dft", "energy_above_hull_meV_per_atom": 37, "magnetic_order": "none"}, "notes_on_the_results": {"notes": ["By Löwdin's projections, Ga1's p orbital along the axis of Vzz holds 0.78 electrons, and the two across it 0.78 each on average; Ga2's p orbital along the axis of Vzz holds 0.76 electrons, and the two across it 0.77 each on average. These counts move charge from anions to cations, so they compare only between sites with like neighbours, and to about 0.03 electron. In our tests an imbalance of under 0.2 electron followed the gradient poorly.", "At Sr, Mg, In1, In2 and In3, a coarser mesh of k-points may change the gradient by up to a quarter, or by 0.04 × 10²¹ V/m² where it is small.", "Where the asymmetry is near 1, Vzz's sign and axis say little."]}, "run_times": {"this_property": ["r²SCAN single point with electric field gradients, 2 runs (10 atoms): 17 s (726 k-points) and 26 s (1,568 k-points) on 16 vCPUs (AMD EPYC).", "r²SCAN single point (10 atoms, 384 k-points): 50 s on 4 vCPUs (AMD EPYC).", "Together these used 15 vCPU-minutes."]}}